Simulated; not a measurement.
{"defect": "interstitial Li", "place": "1.0 Å into the amorphous InGaZnO₄ from interface 1, amorphous InGaZnO₄ under amorphous Al₂O₃", "stack": "amorphous Al₂O₃ on amorphous InGaZnO₄", "series": ["an interstitial at one place by the interface (at atom O134) in a stack of amorphous Al₂O₃ on amorphous InGaZnO₄, by its element"], "model": "The clean cell has 270 atoms and is 11.0 × 11.0 Å in the plane. It repeats 14 Å of amorphous InGaZnO₄ and 11 Å of amorphous Al₂O₃, with no vacuum. The periodic stack has 14 Å of amorphous InGaZnO₄ and 11 Å of amorphous Al₂O₃, with two abrupt interfaces and no hydrogen. Both glasses were melted and quenched together, with walls to keep their cations from mixing, on the learned potential NEP89, and then annealed on the learned potential PET-MAD, while a restraint kept the layers from polarising along the normal. This one was chosen from 8 that r²SCAN relaxed, by their energies, gaps, built-in fields and odd coordinations. r²SCAN aged it by keeping whichever of 630 local disturbances lowered it, and relaxed its atoms and its period at a fixed area. The disorder of so small a cell leaves a built-in field of about 0.4 V/nm in the amorphous InGaZnO₄, in r²SCAN. It is one model of many possible local structures.", "method": "Plane-wave PAW DFT in our DFT code, with waves that fade out about a cutoff of 510 eV and end at 561, the one k-point (¼, ¼, ¼) and 0.01 eV of Gaussian smearing. The meta-GGA r²SCAN and the screened hybrid HSE06 each relaxed all the atoms, at a fixed lattice. The learned potential PET-MAD, which knows no charge, relaxed 80 starts near this site and proposed 30 forms. Rough neutral single points, and then the relaxed states' orbitals, suggested which charges could be stable with the Fermi level between about 0.0 and 4.2 eV on HSE06's scale below. No charge past ±4 was tried, nor past ±2 in a cell that differs from the clean one only by an O atom or an added H. r²SCAN relaxed the likeliest forms, and some that were built by rule, with the charge +1 or 0. In each charge that it held, it also relaxed any new form among the lowest two that another learned potential found from those forms and 32 or more distortions. That search had two rounds, whose starts and forms are counted together, repeats included. The second had more and other distortions, and handed up to twice as many forms to r²SCAN. HSE06 relaxed the lowest of them and further starts, with the charge +1. Each charge's lowest state was then solved again, in every functional, with a free spin and a search for lower electronic states. A charge counts only if it stays at the defect. Its periodic images are removed by this study's own solution of Komsa and Pasquarello's model, with a Gaussian charge and a fitted dipole between layers of calculated permittivity, lined up at the far atoms. As a check, HSE06 relaxed each state again in a cell of twice the area, without that search. A layer's band edges are calculated apart, in the same functional on a k-mesh, and lined up by the potential at its inner atoms. They are the bulk material's, and lack a thin layer's confinement, though a monolayer's are those of the lone sheet. A crystal's have r²SCAN's shift from spin–orbit coupling, which nothing else has, and a glass's lie in the tails of its bands. No energy has vibrations or temperature.", "known_errors": "Against 10 measured levels of dangling bonds at Si and SiC under SiO₂, HSE06 was 0.58 eV off on average (28% of the gap). That failed our check, as it did no better between like cases than predicting no change. On Si its +1/0 levels were on average 0.31 eV too low (28%), and its 0/−1 levels 0.13 eV too high (12%). On SiC those of a C adatom over a second-layer C, which may not be the measured centre, were 2.01 eV too high (62%). Against 46 measured levels of main-group defects in bulk crystals, placed in the middle of such stacks' channels, HSE06 gave a value for 43, and was 0.13 eV off on average (7% of the gap). That missed our marks, but beat predicting no change between like cases. Against 24 measured levels of transition metals placed likewise, HSE06 was 0.18 eV off on average (13% of the gap). That passed our check. Against 9 measured levels in insulators, which are less surely assigned, HSE06 gave a value for 7, and was 0.54 eV off on average (8% of the insulator's calculated gap), mostly too low. That missed our marks, but beat predicting no change between like cases. Against 36 measured valence offsets at insulators, HSE06 was 0.73 eV off on average (36% of their size), mostly too low. That missed our marks, but beat predicting no change between like cases. HSE06's isotropic hyperfine couplings were a median of 22% from 9 measured ones. That missed our marks, but beat predicting no change between like cases. This stack's HSE06 barrier for holes from amorphous InGaZnO₄ into amorphous Al₂O₃, as a mean over its interfaces, is 1.21 eV (127%) under one laboratory's measurement, and has the opposite sign, so which side's band edge is the higher is probably wrong here. A 4×4 k-mesh moved r²SCAN's formation energies of seven defects by up to 0.03 eV (about 1%) in a stack on Si that is 12 Å wide, and a Si vacancy's by 0.18 eV (about 5%) in one of 11 Å. The search for forms had one round unless the method says two, and it can miss a lower one, above all in a glass. After one round, a harder search put some charge over 0.1 eV lower in r²SCAN in 18 of 70 random defects, by 0.55 eV on average (19% of those formation energies) and up to 1.3. After two, a third round did so in 8 of 50 others, by 0.47 eV on average (23% of those formation energies) and up to 1.0. A state with fewer than two unpaired electrons had our DFT code's light search for lower electronic states, and its standard one lowered none of 180 such states. In 139 defects, VASP's r²SCAN levels on the same structures differed by 0.02 eV on average (0.8% of the first layer's HSE06 gap).", "notes": ["Other charges were tried only in r²SCAN, which gave none that HSE06 took up. This cell can't show a shallow level.", "In HSE06 the valence band of amorphous Al₂O₃ reaches into the gap of amorphous InGaZnO₄, to 0.40 eV, so a level or a Fermi level under that lies in that band."], "conventions": "Edges, levels and orbitals count from each functional's own valence edge of amorphous InGaZnO₄, where that layer comes nearest to the defect. A formation energy has the Fermi level there, and exchanges atoms with bcc Li. A solid element has its r²SCAN structure, a dense k-mesh, and no spin unless it's Cr, Mn, Fe, Co or Ni. A hybrid's energy for a metal is a doubtful zero, as the program often warned there of an unstable state, and its search lowered Co and Ni by 0.1 to 0.3 eV an atom. Atoms keep their numbers in the clean stack. The near atoms' places count from the defect's centre, with z across the layers. Each is at its periodic image nearest that, so a bond may cross the cell's edge. An IAO charge is an atom's charge in our DFT code's intrinsic atomic orbitals.", "band_edges_eV": {"HSE06": {"amorphous InGaZnO₄": {"valence": 0.0, "conduction": 2.62}, "amorphous Al₂O₃": {"valence": 0.4, "conduction": 5.84}}, "HISS": {"amorphous InGaZnO₄": {"valence": 0.0, "conduction": 3.55}, "amorphous Al₂O₃": {"valence": 0.33, "conduction": 6.84}}, "TASK": {"amorphous InGaZnO₄": {"valence": 0.0, "conduction": 2.47}, "amorphous Al₂O₃": {"valence": 0.3, "conduction": 6.42}}, "r²SCAN": {"amorphous InGaZnO₄": {"valence": 0.0, "conduction": 1.51}, "amorphous Al₂O₃": {"valence": 0.37, "conduction": 4.74}}}, "lowest held charges as the Fermi level rises through the gap of amorphous InGaZnO₄": {"HSE06": ["+1"], "HISS": ["+1"], "TASK": ["+1"], "r²SCAN": ["+1"]}, "charge_states": [{"charge": "+1", "formation_energy_eV": {"HSE06": -4.81, "HISS": -5.4, "r²SCAN": -4.08}, "in_HSE06": {"net_spin_moment_mu_B": 0, "atoms": [{"atom": "Li271", "bonds_angstrom": {"O84": 1.88, "O112": 1.937, "O105": 1.988}, "bond_angles_degrees": [117.8, 119.4, 122.7], "iao_charge": 0.81}, {"atom": "Zn59", "bonds_angstrom": {"O112": 1.921, "O266": 1.933, "O241": 2.112, "O224": 2.248}, "bond_angles_degrees": [74.8, 77.0, 107.7, 113.8, 137.3, 144.5], "iao_charge": 1.51, "iao_charge_in_the_clean_stack": 1.52}, {"atom": "O84", "bonds_angstrom": {"Ga14": 1.824, "Li271": 1.88, "Ga7": 1.882}, "bond_angles_degrees": [108.8, 119.6, 131.2], "iao_charge": -0.9, "iao_charge_in_the_clean_stack": -0.89}], "new_bonds_angstrom": {"Ga6–O258": 2.13, "Zn59–O224": 2.25, "O84–Li271": 1.88, "O105–Li271": 1.99, "O112–Li271": 1.94}, "broken_bonds_angstrom": {"Zn59–O84": 3.13}, "largest_move_of_a_host_atom_angstrom": {"within 5 Å": 0.9, "beyond": 0.39}, "included_correction_for_periodic_images_eV": 0.05, "near_atoms_angstrom": {"Li271": [0.0, 0.0, 0.0], "O84": [-0.76, 1.71, 0.16], "O112": [-1.06, -1.44, -0.74], "O105": [1.89, -0.39, 0.47], "O62": [-1.69, -0.51, 1.87], "Al179": [-1.51, -2.05, 0.9], "Zn59": [-2.2, -0.28, -1.76], "Al169": [2.34, 0.9, 1.54], "O134": [0.17, -2.4, 1.7], "Al149": [1.83, -2.12, 0.96], "O113": [0.97, 1.15, 2.61], "Ga7": [0.61, 3.0, 0.03], "O130": [1.68, -2.44, -0.84], "Al182": [-0.63, 0.43, 3.03], "O119": [2.32, 2.2, 0.31], "O241": [-0.96, 0.93, -2.96], "In40": [2.82, -0.74, -1.54], "Ga14": [-2.45, 2.24, 0.57], "O266": [-4.05, -0.32, -1.22], "O224": [-3.3, -0.06, -3.71]}}, "change of HSE06's formation energy in a cell of twice the area, eV": 0.09, "higher_forms_without_the_electronic_search": {"r²SCAN": [{"eV_higher": 1.13, "net_spin_moment_mu_B": 0, "new_bonds_angstrom": {"Ga6–O258": 1.9, "In25–O134": 2.24, "In31–O106": 2.13, "In39–O117": 2.22, "Zn59–O224": 1.9, "O84–Li271": 1.91, "O105–Li271": 1.96, "O112–Li271": 1.95, "Al179–O266": 1.79}, "broken_bonds_angstrom": {"Ga6–O266": 3.19, "In25–O117": 2.71, "In31–O206": 2.83, "In39–O72": 3.11, "Zn50–O224": 2.52, "Zn59–O84": 3.26, "O106–Al179": 3.33, "O134–Al179": 3.44}}]}}], "charges_tried_and_not_held": {"r²SCAN": {"0": "an electron lay in the stack's own empty states, wholly or in part"}}, "agreement_of_the_functionals": {"formation_energies_of_one_sign": "1 of 1"}, "run_times": ["r²SCAN relaxation in our DFT code (270 atoms): 71 s on 16 vCPUs (AMD EPYC).", "search of the defect's forms with the learned potential PET-MAD, 2 runs (271 atoms): 336 to 438 s each on 16 vCPUs (AMD EPYC, Intel Xeon).", "r²SCAN single point with a search for lower states in our DFT code (270 atoms): 135 s on 16 vCPUs (AMD EPYC).", "r²SCAN rough single points on the proposed forms in our DFT code, 8 runs (271 atoms): 118 to 204 s each on 16 vCPUs (AMD EPYC 9755).", "r²SCAN relaxation in our DFT code, 9 runs (270 to 271 atoms): 14 to 25 s each on one H100.", "relaxations with a learned potential, and not DFT, 2 runs (271 atoms): 12 to 20 s each on one shared H100.", "r²SCAN single point with a search for lower states in our DFT code (271 atoms): 13 s on one H100.", "HSE06 relaxation in our DFT code (270 atoms): 19 s on one H200.", "HSE06 single point with a search for lower states in our DFT code (270 atoms): 35 s on one H200.", "HSE06 relaxation in our DFT code, 2 runs (271 to 541 atoms): 19 to 46 s each on one H100.", "HSE06 single point with a search for lower states in our DFT code (271 atoms): 38 s on one H100.", "HISS single point with a search for lower states in our DFT code, 2 runs (270 to 271 atoms): 53 to 63 s each on one H100.", "TASK single point with a search for lower states in our DFT code (271 atoms): 17 s on one H100.", "TASK single point with a search for lower states in our DFT code (270 atoms): 129 s on 16 vCPUs (AMD EPYC).", "HSE06 relaxation in our DFT code (540 atoms): 555 s on 60 vCPUs (Intel Xeon)."]}